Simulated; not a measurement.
{"formula": "Pd2NiAl", "space_group": "Fm-3m", "property": "relaxed structure and formation energy", "method": {"name": "r²SCAN", "program": "dft", "known_error": "On magnetic metals in our tests, it missed measured formation enthalpies by 0.08 eV per atom and volumes by 2% on average. Its competing phases and elements may have used any of our builds. Put on one zero, their energies agreed within 0.13 meV per atom in nine of ten, but about one magnetic run in fifty ended in another state."}, "notes": ["A learned potential took the relaxation's first steps, and DFT finished it. No distortion of lower symmetry was looked for, except any that an order of spins or orbitals brings, so the crystal may be unstable against one.", "The hull is built from a list of measured and predicted phases of these elements, in the same method. Most of those were relaxed by a learned potential and then loosely by DFT, which in a few left the potential's cell as it was.", "In our tests the cohesive energies of 22 transition metals missed by 0.4 eV per atom on average, and a compound carries its elements' errors in proportion.", "The states at the Fermi level are averaged over about 0.1 eV.", "The formation energy is relative to fcc Pd (ferromagnetic in r²SCAN, unlike the real metal; the moments lower that metal by about 10 meV per Pd atom), ferromagnetic fcc Ni and fcc Al.", "Our list of phases has no other structure of this formula, so none was compared."], "caution": "Some of these results are doubtful; see the notes after them.", "values": {"formation_energy_eV_per_atom": -0.53, "energy_above_hull_meV_per_atom": 91, "cohesive_energy_eV_per_atom": 4.64, "band_gap_eV": 0.0, "states_at_fermi_level_per_eV_per_atom": 0.58, "unenhanced_sommerfeld_coefficient_mJ_per_K2_per_mol_of_atoms": 1.36, "density_g_per_cm3": 9.29, "volume_Å3_per_atom": 13.34, "magnetic_order": "antiferromagnetic", "kind_of_order_is_decided_in_this_method": false, "net_moment_μB_per_formula_unit": 0.0, "dimensions_of_bonding": 3, "is_polar": false, "nearest_neighbours_Å": {"Pd–Al": 2.59, "Pd–Ni": 2.59}, "neighbours": {"Pd": "4 Ni at 2.59 Å, 4 Al at 2.59 Å and 6 Pd at 2.99 Å", "Ni": "8 Pd at 2.59 Å and 6 Al at 2.99 Å", "Al": "8 Pd at 2.59 Å and 6 Ni at 2.99 Å"}, "lowest_mixture_of_other_formulas": [{"formula": "Pd2Al", "space_group": "Pnma", "share_of_atoms": 0.75, "formation_energy_eV_per_atom": -0.828, "structure_is_from": "the Materials Project"}, {"formula": "Ni", "share_of_atoms": 0.25}], "energy_above_that_mixture_meV_per_atom": 91}, "structure": {"cell": {"a": 5.977}, "sites": [["Pd", "8c", 0.25, 0.25, 0.25], ["Ni", "4a", 0, 0, 0], ["Al", "4b", 0.5, 0.5, 0.5]], "relaxed_in": "r²SCAN", "before_relaxation": {"source": "a calculated one from the Alexandria database", "space_group": "Fm-3m", "cell": {"a": 6.039}, "sites": [["Pd", "8c", 0.25, 0.25, 0.25], ["Ni", "4a", 0, 0, 0], ["Al", "4b", 0.5, 0.5, 0.5]]}}, "notes_on_the_results": {"notes": ["The magnetic order is undecided, since the lowest states are too close to rank with confidence. DFT often gives a metal weak moments that the real one lacks, so this one's may not be real."]}, "run_times": {"relaxation_and_ground_state": ["The learned potential PET-OMat, first guess at the structure, which DFT may not use (4 atoms): 8 s on 4 vCPUs (AMD EPYC).", "r²SCAN single point, 6 runs: from 4 s (4 atoms, 9×9×9 k-mesh, light settings) to 22 s (8 atoms, 432 k-points, spin-polarised, light settings) on 4 vCPUs (Intel Xeon), summing to 62 s.", "r²SCAN single point (8 atoms, 2,048 k-points, spin-polarised): 23 s on 16 vCPUs (Intel Xeon).", "r²SCAN relaxation, 2 runs (4 atoms, 9×9×9 k-mesh, spin-polarised): 12 s (5 steps) and 16 s (4 steps) on 4 vCPUs (Intel Xeon).", "r²SCAN relaxation (4 atoms, 16×16×16 k-mesh, spin-polarised, 4 steps): 13 s on 16 vCPUs (Intel Xeon).", "r²SCAN single point with band energies (8 atoms, 2,048 k-points, bands at 213 k-points, spin-polarised): 45 s on 16 vCPUs (Intel Xeon).", "Together these used 28 vCPU-minutes."]}}